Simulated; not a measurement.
{"guest": "P", "face": "IrAl(110)", "about": "P on the face and between the atoms under it. That bears on whether it gathers at the face of a growing film of IrAl, or is buried in it. The face was cut from the crystal with a = 3.01 Å, with Al and Ir outermost.", "coverage": "1 P atom in the cell, or 2.0 on each nm²", "method": "Plane-wave PAW DFT in VASP 6.6.1, with its usual datasets at 450 eV. rev-vdW-DF2 made the structures, from the proposals of the learned potential PET-MAD. RPBE, BEEF-vdW and r²SCAN+rVV10 are single points on those, with all lengths scaled to each one's own lattice. The face is an ideal one, in a small cell with no other defect, and energies are electronic unless they say otherwise. The slab is Al24Ir24, 10.8 Å thick with its lowest 16 atoms held, in a cell of 0.51 nm² by 24.1 Å. Its k-mesh is 3×3 for structures and 5×5 for energies, which are extrapolated from a Gaussian smearing of 0.2 eV, and have a dipole correction. The slab's runs have no spin, and each state was tested for a magnet from one start in rev-vdW-DF2. Against rev-vdW-DF2's, lengths are +0.8% in RPBE, +0.5% in BEEF-vdW, -0.5% in r²SCAN+rVV10. A depth is measured from the surface that a ball of radius 4 Å traces as it rolls over the film's nuclei. An atom is on the face where that is negative, shallow down to 2.15 Å, and deep from there to 4.3 Å.", "search": "PET-MAD relaxed 95 starts of the atom, on the face and under it, and found 6 minima that leave the other atoms on their sites. DFT relaxed the lowest few of each zone, and also started in up to three shallow holes where PET-MAD has no minimum. A zone's state is the lowest that ended there. Any structure in which whole planes of the film had slid was set aside, even if lower, since these values are for the unfaulted film. PET-MAD then tried 96 bands between near minima, and 48 pushes of the atom. A top is the highest saddle that DFT converged on the lowest route that was found between two states, and was followed down on both sides. A route may begin at any site on the face whose depth is less than −0.8 Å, since moves along the face are taken to be easier. A lower state or route may exist, and a hop this near the face needn't have the bulk's barrier. Last, as a test, each buried state with a film atom over 0.6 Å off its clean site was shaken at random, by about 0.08 Å an atom, and relaxed again. One such shake can miss an unstable state.", "known_errors": ["Our check against measurements, mostly quoted ones, had only lone atoms in pure metals, with no halogen and only two on a lattice site. It added the interstitials' zero-point energies. For the deepest H's energy against the enthalpy of solution in the bulk, in 14 cases (H), rev-vdW-DF2 was off by a mean 0.11 eV (24% of their mean size), and by 21% in the changes between them, which met our mark. The first figure is 42% in RPBE, 52% in BEEF-vdW and 23% in r²SCAN+rVV10. For the face's state against the deepest, beside the enthalpy of segregation, in 15 cases (C, S, Si and H), rev-vdW-DF2 was off by a mean 0.29 eV (23% of their mean size), and by 56% in the changes between them, which missed our mark. The first figure is 25% in RPBE, 25% in BEEF-vdW and 30% in r²SCAN+rVV10. Those on a lattice site were off by 0.70 eV (50%) and 0.75 eV (79%), against measurements that we had marked beforehand as weak.", "For the barriers against measured ones, most of which are of diffusion in the bulk and were set beside the inner hop's, in 15 cases (C, H, N and O), rev-vdW-DF2 was off by a mean 0.24 eV (18% of their mean size), and by 34% in the changes between them, which missed our mark. The first figure is 17% in RPBE, 19% in BEEF-vdW and 19% in r²SCAN+rVV10.", "In random samples, the differences between a case's states and tops moved by a mean 0.01 eV (1% of their mean size) and at most 0.10 eV, in 174 cases, with two more k-points each way in rev-vdW-DF2. Lone atoms' formation energies then moved by a mean 0.01 eV (1% of their mean size) and at most 0.14 eV, in 171 cases. The Bader charges' grid wasn't tested.", "Our DFT code, a second code with its own datasets, differed on the energies between states and tops by a mean 0.02 eV (1% of their mean size) and at most 0.14 eV, in 122 cases, and in r²SCAN+rVV10 by a mean 0.02 eV (1% of their mean size) and at most 0.15 eV, in 122 cases. It didn't repeat the formation energies.", "On lattice sites, a larger slab moved those differences in rev-vdW-DF2 by a mean 0.11 eV (13% of their mean size) and at most 0.53 eV, in 18 cases, and the formation energies by a mean 0.09 eV (5% of their mean size) and at most 0.59 eV, in 20 cases.", "Between the atoms, a larger slab moved those differences in rev-vdW-DF2 by a mean 0.08 eV (4% of their mean size) and at most 0.37 eV, in 9 cases, and the formation energies by a mean 0.05 eV (4% of their mean size) and at most 0.20 eV, in 9 cases.", "With three times the starts, on the same potential, 1 of 119 states and 1 of 15 tops were new or over 0.05 eV lower."], "states": {"on the face": {"formation_energy_eV": {"from": "PH3 less 3/2 H2, in the gas", "rev-vdW-DF2": -1.11, "RPBE": -0.75, "BEEF-vdW": -0.93, "r²SCAN+rVV10": -1.09, "range": "0.36 eV, 37% of their mean size", "signs": "agree"}, "in_rev-vdW-DF2": {"depth_Å": -2.06, "height_over_the_clean_face's_outermost_atoms_Å": 1.64, "nearest_neighbours_Å": {"Ir": [2.3, 2.3], "Al": [2.8, 2.8]}, "bader_charge_e": -0.08, "largest_move_of_a_film_atom_Å": 0.12, "strain_energy_of_the_film_without_its_guests_on_the_structures_mesh_eV": 0.29, "wavenumbers_cm-1": "71 243 364", "it_and_its_neighbours_Å": "P 0.00 0.00 1.64; Ir 1.19 -0.85 -0.14; Ir -1.19 0.84 -0.14; Al 1.29 1.82 -0.06; Al -1.29 -1.82 -0.06"}}, "shallow": "No minimum was found that leaves the other atoms on their sites. DFT's starts there ended 3 on the face. The lowest structure at that depth, with one of the film's atoms moved by over 1.5 Å, lies +3.33 eV from the state on the face, in rev-vdW-DF2 on the structures' mesh.", "deep": {"formation_energy_eV": {"from": "PH3 less 3/2 H2, in the gas", "rev-vdW-DF2": 4.86, "RPBE": 5.15, "BEEF-vdW": 4.95, "r²SCAN+rVV10": 5.67, "range": "0.81 eV, 16% of their mean size", "signs": "agree"}, "energy_over_that_on_the_face_eV": {"rev-vdW-DF2": 5.97, "RPBE": 5.9, "BEEF-vdW": 5.88, "r²SCAN+rVV10": 6.77, "range": "0.89 eV, 15% of their mean size", "signs": "agree"}, "in_rev-vdW-DF2": {"depth_Å": 2.41, "height_over_the_clean_face's_outermost_atoms_Å": -2.54, "nearest_neighbours_Å": {"Ir": [2.19, 2.23, 2.48, 2.51], "Al": [2.23, 2.23]}, "bader_charge_e": -0.7, "largest_move_of_a_film_atom_Å": 0.77, "strain_energy_of_the_film_without_its_guests_on_the_structures_mesh_eV": 4.72, "wavenumbers_cm-1": "319 351 489", "it_and_its_neighbours_Å": "P 0.00 0.00 -2.54; Ir -1.21 -1.70 -1.89; Al 2.02 -0.54 -1.77; Al -1.18 1.73 -1.77; Ir 0.40 0.57 -4.66; Ir 1.43 2.02 -2.36; Ir 0.17 0.24 -0.05"}}}, "barriers": {"rates": "By transition-state theory for one atom, at kT/h over the highest in free energy of the top and the two states, with no tunnelling or count of equivalent paths. Only that atom vibrates, harmonically and as in rev-vdW-DF2, with modes under 50 cm⁻¹ raised to that. At a top it has the two modes across its own motion.", "°C": [200, 300, 400], "from the face to the deep state": {"route": "PET-MAD's route has 7 saddles, of which DFT tried the highest 1. DFT tried the tops of 3 routes.", "methods_in_which_the_top_lies_under_a_state_so_that_the_barrier_is_only_the_rise": ["rev-vdW-DF2", "RPBE", "BEEF-vdW", "r²SCAN+rVV10"], "inward": {"barrier_eV": {"rev-vdW-DF2": 5.97, "RPBE": 5.9, "BEEF-vdW": 5.88, "r²SCAN+rVV10": 6.77, "range": "0.89 eV, 15% of their mean size"}, "rev-vdW-DF2_zero_point_change_to_the_top_eV": 0.0, "rev-vdW-DF2_prefactor_at_300_°C_per_s": "1.5e+12", "log10_rate_constant_per_s": {"rev-vdW-DF2": [-51.6, -40.4, -32.5], "RPBE": [-50.9, -39.8, -32.0], "BEEF-vdW": [-50.6, -39.6, -31.8], "r²SCAN+rVV10": [-60.1, -47.4, -38.5], "range": [9.5, 7.8, 6.7]}}, "outward": {"no_single_barrier_or_rate": "On PET-MAD the route passes a minimum 3.6 eV under this state, at a depth of 2.7 Å, from which it has to climb 2.6 eV. If it is that deep, it would hold the atom, and the top's height wouldn't give the time that this way takes.", "top_over_this_state_eV": {"rev-vdW-DF2": -0.09, "RPBE": -0.13, "BEEF-vdW": -0.08, "r²SCAN+rVV10": -0.11, "range": "0.05 eV, 49% of their mean size"}}, "top_in_rev-vdW-DF2": {"depth_Å": 2.28, "height_over_the_clean_face's_outermost_atoms_Å": -2.49, "nearest_neighbours_Å": {"Ir": [2.21, 2.26, 2.44, 2.45, 2.55], "Al": [2.31, 2.64, 2.67]}, "bader_charge_e": -0.24, "largest_move_of_a_film_atom_Å": 1.35, "strain_energy_of_the_film_without_its_guests_on_the_structures_mesh_eV": 6.07, "wavenumbers_cm-1": "288 456", "it_and_its_neighbours_Å": "P 0.00 0.00 -2.49; Ir -0.55 -2.04 -1.85; Ir 0.87 0.27 -4.55; Al -0.79 1.68 -1.12; Ir 0.80 -0.07 -0.19; Ir -2.45 0.07 -2.37; Ir 1.85 1.74 -2.30; Al 2.47 -0.79 -2.02; Al -1.60 -0.72 -4.51"}, "minima_on_its_two_sides_in_rev-vdW-DF2": {"outer": {"is": "with one of the film's atoms moved by over 1.5 Å", "depth_Å": 2.0, "eV_against_the_top_on_the_structures_mesh": -1.17}, "inner": {"is": "deep", "depth_Å": 2.31, "eV_against_the_top_on_the_structures_mesh": -0.09}}}}, "doubts": ["Some of these results are doubtful; see the notes after them."], "notes_on_the_results": {"doubts": ["The deep state has a whole plane of the film shifted sideways by 0.4 Å, so its energy may depend on the slab's size.", "The deep state isn't the lowest that was found. A structure with one of the film's atoms moved by over 1.5 Å lies 0.49 eV lower, in rev-vdW-DF2 on the structures' mesh, and such structures weren't sought for themselves.", "The top before the deep state has a whole plane of the film shifted sideways by 0.4 Å, so its energy may depend on the slab's size.", "The top before the deep state may be too high, as another route couldn't be settled in DFT. Its proposed saddle didn't converge.", "The top before the deep state has a minimum on its inner side that lies 0.11 eV under that side's state, so the barrier from there is that much higher.", "The top before the deep state is mainly a motion of other atoms than the one that goes in, so its prefactors are rough."]}, "run_times": ["rev-vdW-DF2 single points on a crystal at several volumes in VASP (2 atoms): 395 s on 16 vCPUs (AMD EPYC).", "RPBE single points on a crystal at several volumes in VASP (2 atoms): 24 s on 16 vCPUs (AMD EPYC).", "BEEF-vdW single points on a crystal at several volumes in VASP (2 atoms): 438 s on 16 vCPUs (AMD EPYC).", "r²SCAN+rVV10 single points on a crystal at several volumes in VASP (2 atoms): 107 s on 16 vCPUs (AMD EPYC).", "a search with the learned potential PET-MAD, 5 runs (48 to 49 atoms): 28 to 5,537 s each on 16 vCPUs (AMD EPYC, Intel Xeon).", "rev-vdW-DF2 relaxation of a slab in VASP, with the learned potential PET-MAD choosing the steps, 13 runs (48 to 49 atoms): 210 to 1,638 s each on 16 vCPUs (AMD EPYC, Intel Xeon).", "rev-vdW-DF2 single point on a slab in VASP, with Bader's charges by critic2, 4 runs (48 to 49 atoms): 308 to 441 s each on 16 vCPUs (AMD EPYC).", "RPBE, BEEF-vdW and r²SCAN+rVV10 single points on a slab in VASP, 4 runs (48 to 49 atoms): 942 to 1,814 s each on 16 vCPUs (AMD EPYC).", "rev-vdW-DF2 test for spin in VASP (48 atoms): 706 s on 16 vCPUs (AMD EPYC).", "rev-vdW-DF2 test for spin, force constants of a guest, and single point without it in VASP, 3 runs (49 atoms): 695 to 1,579 s each on 16 vCPUs (AMD EPYC, Intel Xeon).", "rev-vdW-DF2 search for a saddle in VASP, with the learned potential PET-MAD choosing the steps, 3 runs (49 atoms): 761 to 1,248 s each on 16 vCPUs (AMD EPYC, Intel Xeon).", "rev-vdW-DF2 relaxations from a saddle's two sides in VASP, with the learned potential PET-MAD choosing the steps (49 atoms): 924 s on 16 vCPUs (Intel Xeon).", "rev-vdW-DF2 relaxation of a molecule, and its single points in four functionals, in VASP, 2 runs (2 to 4 atoms): 132 to 197 s each on 16 vCPUs (AMD EPYC)."]}